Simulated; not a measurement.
{"formula": "BaBiO3", "space_group": "P2_1/c", "property": "point defect", "of": {"defect": "O vacancy", "site": ["O", "4e", 0.2127, 0.7295, 0.4616]}, "method": {"name": "DD-RSH-CAM supercell at one k-point, with the atoms held where r²SCAN left them after a search in PBEsol, and corrected for its size", "program": "VASP 6.6.1, with our DFT code for the band gap and the permittivities, and pydefect 0.10.1 for the correction", "known_error": "Seven anion vacancies' levels were 0.2 eV from measured ones on average."}, "notes": ["In our tests on nine oxides of Zn, Cd or main-group metals, DD-RSH-CAM's gap was always wider than the measured one, by 0.7 eV on average. So this gap may be too wide, and levels may lie nearer one edge or both than is given."], "caution": "Some of these results are doubtful; see the notes after them.", "values": {"host_band_gap_eV": 0.89, "stable_charges": [2, 0], "further_charges_may_be_stable": true, "transition_levels": [{"charges": "+2/0", "above_valence_band_eV": 0.41, "below_conduction_band_eV": 0.47}]}, "structure": {"cell": {"a": 6.2, "b": 6.154, "c": 10.645, "beta": 125.31}, "sites": [["Ba", "4e", 0.243, 0.0103, 0.7491], ["Bi", "2a", 0, 0, 0], ["Bi", "2d", 0.5, 0, 0.5], ["O", "4e", 0.1871, 0.2455, 0.461], ["O", "4e", 0.2127, 0.7295, 0.4616], ["O", "4e", 0.3103, 0.0071, 0.2395]], "relaxed_in": "r²SCAN", "starting_structure": "a measured one from the Crystallography Open Database"}, "ground_state": {"method": "r²SCAN", "program": "our DFT code", "energy_above_hull_meV_per_atom": 0, "magnetic_order": "none"}, "notes_on_the_results": {"notes": ["Charges from +2 to −2 were calculated, in a supercell of 80 atoms whose images lie 12.3 Å apart. There, at one mean-value k-point, away from Γ, VASP relaxed 16 defect structures with PBEsol, and then, with r²SCAN, the best at each charge that the defect held. A relaxation stops, often at its first step in the second functional, once it is predicted to gain under 4 meV more in the first or 8 meV in the second, and that gain is counted. One that runs out of steps may have up to 50 meV left. The size correction (after Kumagai and Oba) uses a static permittivity of 31 to 39 by axis. Of three sites it is on the one that is lowest at a charge of 0, by 0.00 and 0.13 eV in PBEsol. Its other charges were started only there, and on another site its levels may differ.", "VASP then ran DD-RSH-CAM on three of the defect's structures and on the perfect cell, with the atoms held. Those are the states that were stable in r²SCAN or might become so, and the hybrid hasn't tested any other charge. The valence-band top is the perfect cell's highest level, moved by r²SCAN's step from its k-point to the true top, and the gap of 0.9 eV is DD-RSH-CAM's by our DFT code. These values leave out spin–orbit coupling, which narrows the ground state's gap by 0.08 eV. DD-RSH-CAM's share of exact exchange falls from 100% at short range to 12% at long range, which is the inverse of the crystal's electronic permittivity, and is half way between at 0.4 Å.", "As the Fermi level rises through the gap, the defect's charge seems to go from +2 to 0. (+2/0) lies 0.41 eV above the valence-band top and 0.47 eV below the conduction-band bottom. It takes more than one electron at once (negative U), and there the charge +1 lies at most 0.41 eV higher (as 0 with a free hole). No negative state was found to be stable in the gap (though the crossing (0/−2) lies only 0.29 eV inside the conduction band).", "Counting from the valence-band top, the study from r²SCAN's energies, in HSE06's gap of 0.7 eV, has (+2/0) at 0.47 eV. That puts (+2/0) 0.23 eV below HSE06's conduction-band bottom.", "At a charge of 0, its 2 nearest Bi (at first 2.13 to 2.30 Å away) move about 0.1 Å inwards. At a charge of +2, its 2 nearest Bi (at first 2.13 to 2.30 Å away) move about 0.1 Å inwards.", "At a charge of +2, DD-RSH-CAM leaves a force of 0.8 eV/Å, net of any in the perfect cell, on an atom, so that state might gain up to some tenths of an eV by relaxing.", "The study in r²SCAN has these doubts, which the hybrid hasn't tested. A separate search, for the crystal's doping limits, found this defect lower, with a formation energy at the valence-band top of −0.58 eV at a charge of +4, though perhaps on another site. So a stable charge or a level may be missing or wrong here.", "The remaining notes are on the crystal's structure and ground state.", "In r²SCAN, a gap as narrow as this crystal's is often half the real one, or less."]}, "run_times": {"this_property": ["Our DFT code, r²SCAN DFPT permittivity and Born charges with their ground state (20 atoms, 72 k-points, 384-point k-mesh for the density and further k-points of its own for the field's response): 3.6 min on 16 vCPUs (AMD EPYC).", "Our DFT code, RPA@r²SCAN dielectric matrix at one q-point with its ground state (20 atoms, 2 k-points, 1,383 empty bands, 150 eV screening cutoff): 38 s on 16 vCPUs (AMD EPYC).", "Our DFT code, DD-RSH-CAM single point (20 atoms, 48 k-points): 4.1 min on 16 vCPUs (AMD EPYC).", "Our DFT code, DD-RSH-CAM's screened stand-in single point with band energies, 2 runs (20 atoms, 48 k-points): 4.0 min (bands at 1 k-point) and 6.4 min (bands at 7 k-points) on 16 vCPUs (AMD EPYC).", "Our DFT code, r²SCAN single point (20 atoms, 36 k-points): 12 s on 4 vCPUs (AMD EPYC).", "Our DFT code, r²SCAN single point (20 atoms, 108 k-points): 12 s on 16 vCPUs (AMD EPYC).", "Our DFT code, HSE06 single point with band energies (20 atoms, 48 k-points, bands at 7 k-points): 5.0 min on 16 vCPUs (AMD EPYC).", "Our DFT code, r²SCAN single point with band energies (20 atoms, 75 k-points, bands at 4 k-points): 9 s on 16 vCPUs (AMD EPYC).", "Our DFT code, r²SCAN DFPT Γ-point phonons, permittivity and Born charges with their ground state (20 atoms, 72 k-points, 384-point k-mesh for the density and further k-points of its own for the field's response): 4.7 min on 16 vCPUs (AMD EPYC).", "pydefect, finite-size charge corrections, 15 runs: 2 to 3 s each on 4 vCPUs, summing to 31 s.", "Its runs, timed or not, include those on the perfect crystal, and the semilocal search for the defect's structures."]}}